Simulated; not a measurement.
{"formula": "BaCa2In6O12", "space_group": "P-6", "property": "spin–orbit splittings at the band edges", "method": {"name": "r²SCAN with spin–orbit coupling", "program": "dft", "known_error": "In our tests on 11 semiconductors with no atom heavier than tellurium, r²SCAN's split-off energies were typically 5% under the measured ones (in Carrier and Wei, arXiv:cond-mat/0403409), while its gaps are usually too narrow, and its spin splittings have had only one test against measurement (Sakano et al., arXiv:1205.3005)."}, "notes": ["The bands, and so the gap, were made self-consistent with spin–orbit coupling, with no atom moved.", "Coordinates of k are in the reciprocal axes of the conventional cell.", "The remaining notes are on the crystal's structure and ground state.", "The gap in r²SCAN is typically 20 to 30% too narrow, by our tests."], "values": {"r²SCAN_gap_without_the_coupling_eV": 2.75, "r²SCAN_gap_with_the_coupling_eV": 2.75, "valence_top_at": "near k = (0, 0, 0.06)", "conduction_bottom_at": "Γ", "valence_spin_splitting_meV": 0, "conduction_spin_splitting_meV": 0, "conduction_spin_splitting_coefficient_α_eV_Å": "under 0.05"}, "structure": {"cell": {"a": 9.907, "c": 3.249}, "sites": [["Ba", "1a", 0, 0, 0], ["Ca", "1c", "1/3", "2/3", 0], ["Ca", "1f", "2/3", "1/3", 0.5], ["In", "3j", 0.005, 0.3531, 0], ["In", "3k", 0.3525, 0.3482, 0.5], ["O", "3j", 0.1126, 0.8019, 0], ["O", "3j", 0.5316, 0.3975, 0], ["O", "3k", 0.1304, 0.5285, 0.5], ["O", "3k", 0.2859, 0.1017, 0.5]], "relaxed_in": "r²SCAN", "starting_structure": "a calculated one from the Materials Project"}, "ground_state": {"method": "r²SCAN", "program": "dft", "energy_above_hull_meV_per_atom": 0, "magnetic_order": "none"}, "notes_on_the_results": {"notes": ["Without the coupling, neither edge is a threefold level that lies clear of the other bands, so no split-off energy is given.", "Spins at the valence edge: the band's two branches lie within 1 meV of each other. The edge lies 0.108 Å⁻¹ from Γ, where time reversal makes them meet, and 16 meV higher than the band there. That is more than the splitting, so the edge has been moved by something else, and no linear coefficient describes it.", "Spins at the conduction edge: the band's two branches lie within 1 meV of each other. Near Γ they have no splitting that is linear in k, or one with a coefficient under 0.05 eV Å.", "The remaining notes are on the crystal's structure and ground state.", "The crystal's relaxation began in space group P3 with 21 atoms in the primitive cell, and ended within 0.03 Å of the higher symmetry of space group P-6."]}, "run_times": {"this_property": ["r²SCAN+SOC single point with band energies (21 atoms, 63 k-points, with a search for the band edges over many further k-points): 66 s on 16 vCPUs (AMD EPYC)."]}}